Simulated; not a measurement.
{"formula": "Bi2O3", "space_group": "P2_1/c", "property": "relaxed structure and ground state", "method": {"name": "BEEF-vdW", "program": "VASP 6.6.1", "in_general": "The crystal is relaxed with density functional theory in VASP, a plane-wave PAW code, using BEEF-vdW, a nonlocal van der Waals functional that was trained on molecules, solids and surfaces, with spin. DFT starts from a learned potential's guess (PET-MAD or PET-OMat) where that lies near the starting structure, and from the starting structure too where the guess goes far. A few collinear magnetic orders are tried wherever a moment survives, and the relaxation keeps the starting symmetry unless such an order lowers it. All this is at 0 K, for perfectly ordered crystals, without zero-point energy, spin–orbit coupling or a Hubbard U. VASP gives the energies, forces and stresses, and our own optimiser moves the atoms and the cell, with the stress corrected for the finite cutoff.", "caveats": ["Spin–orbit coupling, which is left out, may narrow this gap. In our tests on 266 insulators with bismuth, pooled over methods from PBE and r²SCAN to hybrids and G₀W₀, it took 0.45 eV off the gap in the median, and up to 1.7."]}, "values": {"volume_Å3_per_atom": 17.67, "density_g_per_cm3": 8.76, "formation_energy_eV_per_atom": -1.231, "band_gap_eV": 2.38, "least_direct_gap_eV": 2.6, "magnetic_order": "none"}, "structure": {"cell": {"a": 5.981, "b": 8.4, "c": 7.628, "beta": 112.79}, "sites": [["Bi", "4e", 0.0268, 0.1813, 0.3628], ["Bi", "4e", 0.4623, 0.5379, 0.7241], ["O", "4e", 0.2315, 0.53, 0.9877], ["O", "4e", 0.2649, 0.5519, 0.3738], ["O", "4e", 0.2778, 0.1989, 0.2075]], "relaxed_in": "BEEF-vdW", "starting_structure": "a measured one from the Crystallography Open Database", "before_relaxation": {"space_group": "P2_1/c", "cell": {"a": 5.844, "b": 8.157, "c": 7.503, "beta": 112.97}, "sites": [["Bi", "4e", 0.0227, 0.1837, 0.3615], ["Bi", "4e", 0.4599, 0.5426, 0.7238], ["O", "4e", 0.232, 0.5283, 0.9894], ["O", "4e", 0.2649, 0.5477, 0.3728], ["O", "4e", 0.2771, 0.1957, 0.2074]]}}, "measured": ["Measured at an unlisted temperature: a = 5.844 Å, b = 8.157 Å, c = 7.503 Å and β = 112.97° (Ivanov et al., Powder Diffraction 16, 227, 2001; COD 1526458). The relaxed volume is 7.3% larger. In the measured cell, the relaxed fractional coordinates put every atom within 0.05 Å of its measured place."], "notes_on_the_results": {"notes": ["Relaxed Bi₂O₃: space group P2_1/c, 20 atoms in the primitive cell, 17.67 Å³ per atom, 8.76 g/cm³", "Neighbours: Bi1 has 5 O (3 at 2.16 to 2.25 and 2 at 2.58 to 2.67 Å). Bi2 has 6 O at 2.18 to 2.85 Å. O1 has 4 Bi at 2.16 to 2.85 Å. O2 has 3 Bi (1 at 2.18, 1 at 2.25 and 1 at 2.47 Å). O3 has 4 Bi (2 at 2.25, 1 at 2.64 and 1 at 2.67 Å, the nearest two 109° apart). The shortest Bi–Bi distance is 3.61 Å.", "Formation energy: −1.231 eV per atom, from rhombohedral Bi (space group R-3m) and O₂ molecules.", "Magnetism: no moments survive from a start with parallel spins.", "Band gap (BEEF-vdW): 2.38 eV, indirect, from a point near k = (0.15, 0.01, −0.52) to Γ. The least direct gap is 2.60 eV, at a point near k = (0.32, 0.03, 0.21). Spin–orbit coupling, which is left out, may narrow this gap. In our tests on 266 insulators with bismuth, pooled over methods from PBE and r²SCAN to hybrids and G₀W₀, it took 0.45 eV off the gap in the median, and up to 1.7. Here k is in the reciprocal axes of the conventional cell."]}, "run_times": {"this_calculation": ["VASP, BEEF-vdW single point (20 atoms, 20 k-points, spin-polarised, light settings): 1.9 min on 32 vCPUs (AMD EPYC).", "The learned potential PET-OMat, finite-difference Hessian to precondition DFT's relaxation, 2 runs (20 atoms): 10 to 15 s each on 4 vCPUs (Intel Xeon).", "VASP, BEEF-vdW relaxation, 2 runs (20 atoms): 4.1 min (20 k-points, 4 steps) and 5.8 min (60 k-points, 3 steps) on 32 vCPUs (AMD EPYC).", "VASP, BEEF-vdW single point with band energies (20 atoms, 24 k-points, bands at 203 k-points): 15 min on 32 vCPUs (Intel Xeon).", "Together these used 15 vCPU-hours."]}}